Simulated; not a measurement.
{"formula": "La2MgRh3As4", "space_group": "P-4m2", "property": "orbital make-up of the electronic states", "method": {"name": "r²SCAN, with Löwdin's projections of the states", "program": "our DFT code", "known_error": "In our tests on 61 crystals, our DFT code and VASP agreed within 0.05 eV on a centre and 1 point on a share nine times in ten, but another choice of orbitals often changes a share by 10 to 60% of itself, and typically moves a centre by 0.1 eV, or by 0.3 for an early metal's d and 0.7 for a metal's p."}, "notes": ["Our DFT code projects the states on free atoms' orbitals, made orthogonal by Löwdin's method, and our own script averages over energy, so counts and shares are approximate.", "A shell's centre is the mean energy of the middle 80% of its filled states, over all its element's atoms, and its marks are the means around their 10% and 90% points. Its count includes its share of the bonds, so a formally empty shell has one too.", "Energies are from the Fermi level, and states are counted down to −12 eV, or −17 for La 5d, As 4s and As 4p. A shell may have gaps between its marks, so its centre is a mean and needn't be a level. Weight in a distant band can pull a mark far out, and the centre too.", "Densities of states are of both spins, and are converged to about 5%, except beside narrow peaks and in dips. Those at the Fermi level are averaged over about 0.1 eV, so beside a steep edge they take in its tail.", "The rest of the states lies in shells that aren't named, such as most elements' outer s, or in no orbital, as between the atoms. Most metals' empty p shells aren't projected on, so their neighbours' counts and shares take in part of that weight.", "The d shell of La is wide enough to take in part of the neighbours' states, so its weight in the filled states and at the Fermi level can be too high.", "The f shell of La is empty in the free atom, so its count is mixed in from other states, and its weight in the filled states and at the Fermi level depends much on the projection."], "values": {"filled_shells": {"La 5d": {"electrons_per_atom": 2.2, "centre_eV": -2.77, "lower_mark_eV": null, "upper_mark_eV": -0.6}, "La 4f": {"electrons_per_atom": 0.2, "centre_eV": -1.79, "lower_mark_eV": -5.1, "upper_mark_eV": -0.3}, "Rh 4d": {"electrons_per_atom": 8.4, "centre_eV": -2.66, "lower_mark_eV": -5.1, "upper_mark_eV": -0.9}, "As 4s": {"electrons_per_atom": 1.6, "centre_eV": -11.64, "lower_mark_eV": -12.7, "upper_mark_eV": -7.4}, "As 4p": {"electrons_per_atom": 3.6, "centre_eV": -3.88, "lower_mark_eV": -6.0, "upper_mark_eV": -1.0}}, "states_at_the_fermi_level_per_eV_per_atom": 0.37, "mean_states_per_eV_per_atom_in_ranges_from_the_fermi_level": {"−1.5 to 0 eV": 0.67, "−0.3 to 0 eV": 0.41, "0 to 0.3 eV": 0.33, "0 to 1.5 eV": 0.33}, "shares_at_the_fermi_level_percent": {"Rh 4d": 42, "As 4p": 26, "La 5d": 16, "As 4s": 5, "La 4f": 4, "the rest": 7}, "states_at_the_fermi_level_per_eV_per_atom_of_its_element": {"La 5d": 0.3, "La 4f": 0.08, "Rh 4d": 0.52, "As 4s": 0.048, "As 4p": 0.24}}, "structure": {"cell": {"a": 4.338, "c": 10.309}, "sites": [["La", "2g", 0, 0.5, 0.2646], ["Mg", "1a", 0, 0, 0], ["Rh", "1b", 0.5, 0.5, 0], ["Rh", "2g", 0, 0.5, 0.6122], ["As", "1c", 0.5, 0.5, 0.5], ["As", "1d", 0, 0, 0.5], ["As", "2g", 0, 0.5, 0.8541]], "relaxed_in": "r²SCAN", "starting_structure": "a calculated one from the Alexandria database"}, "ground_state": {"method": "r²SCAN", "program": "our DFT code", "energy_above_hull_meV_per_atom": 74, "magnetic_order": "none"}, "notes_on_the_results": {"notes": ["Part of La 5d lies far down, among the s bands, which pull its lower mark down to −8.7 eV, so that isn't given as a value.", "Within 1.5 eV of the Fermi level the density of states, per eV and atom and averaged over about 0.1 eV, is highest (1.02) at the lower end of that range. Within 1.5 eV of the Fermi level it is lowest (0.29) at +0.70 eV."]}, "run_times": {"this_property": ["Our DFT code, r²SCAN single point with density of states (10 atoms, 256 k-points, 1,575-point k-mesh for the density of states): 34 s on 16 vCPUs (AMD EPYC)."]}}